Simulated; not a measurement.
{"formula": "AuSbCl6", "space_group": "P-1", "property": "electric field gradients and quadrupole couplings", "method": {"name": "r²SCAN+rVV10", "program": "dft", "known_error": "These runs use's own PAW data, which differ from the ground state's."}, "notes": ["The gradients are for atoms at rest. Vzz is the tensor's principal value of largest size. A coupling is the size of eQVzz/h, for the isotope's tabulated quadrupole moment Q (Stone, IAEA, INDC(NDS)-0833, 2021). A site's number counts its element's sites in the structure's order.", "Spin–orbit coupling is left out, which can move the gradients at and beside Au and Sb. In our tests it moved some heavy elements' by next to nothing, and Bi's in Bi₂Se₃ by over half.", "The remaining notes are on the crystal's structure and ground state.", "In our tests on compounds of Rh, Ir, Pd, Pt or Au with oxygen or a halogen, the gap in r²SCAN+rVV10 was typically 30 to 50% narrower than HSE06's, which may itself be too wide."], "values": {"sites": {"Au": {"Vzz_1e21_V_per_m2": -31.0, "asymmetry": 0.1, "Vzz_axis": "towards a neighbouring Cl", "isotope": "197Au", "quadrupole_coupling_size_MHz": 410, "highest_NQR_line_MHz": 205}, "Sb": {"Vzz_1e21_V_per_m2": 17.2, "asymmetry": 0.04, "isotope": "121Sb", "quadrupole_coupling_size_MHz": 226, "highest_NQR_line_MHz": 67.9}, "Cl1": {"Vzz_1e21_V_per_m2": -19.5, "asymmetry": 0.7, "isotope": "35Cl", "quadrupole_coupling_size_MHz": 38.5, "highest_NQR_line_MHz": 20.7}, "Cl2": {"Vzz_1e21_V_per_m2": 29.2, "asymmetry": 0.07, "isotope": "35Cl", "quadrupole_coupling_size_MHz": 57.6, "highest_NQR_line_MHz": 28.8}, "Cl3": {"Vzz_1e21_V_per_m2": 26.1, "asymmetry": 0.16, "isotope": "35Cl", "quadrupole_coupling_size_MHz": 51.7, "highest_NQR_line_MHz": 25.9}}}, "structure": {"cell": {"a": 6.38, "b": 6.746, "c": 6.187, "alpha": 69.42, "beta": 60.84, "gamma": 71.93}, "sites": [["Au", "1a", 0, 0, 0], ["Sb", "1e", 0.5, 0.5, 0], ["Cl", "2i", 0.1328, 0.7215, 0.2754], ["Cl", "2i", 0.2499, 0.2752, 0.0481], ["Cl", "2i", 0.4615, 0.7235, 0.6233]], "relaxed_in": "r²SCAN+rVV10", "starting_structure": "a calculated one from the Alexandria database"}, "ground_state": {"method": "r²SCAN+rVV10", "program": "dft", "energy_above_hull_meV_per_atom": 40, "magnetic_order": "none"}, "notes_on_the_results": {"notes": ["By Löwdin's projections in the DFT code, Au's d orbitals hold 9.67 electrons, and dxy + dx²−y² − (dxz + dyz)/2 − dz² is +0.23, with z along the axis of Vzz. These counts move charge from anions to cations, so they compare only between sites with like neighbours, and to about 0.03 electron. A positive imbalance makes Vzz more positive, but uneven p orbitals, which aren't counted, often outweigh it.", "The gradient at Au is less sure than the known error says. Those of linear gold(I) were 11 to 38% too small, and those of square-planar gold(III) up to 1.9 mm/s off, most of all where the measured one is near zero."]}, "run_times": {"this_property": ["r²SCAN+rVV10 single point with electric field gradients (8 atoms, 180 k-points): 22 s on 4 vCPUs (Intel Xeon).", "r²SCAN+rVV10 single point (8 atoms, 180 k-points): 11 s on 16 vCPUs (Intel Xeon).", "Together these used 4.4 vCPU-minutes."]}}